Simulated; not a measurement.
{"formula": "Zr2Ti5Co2Zn", "space_group": "P4/mbm", "property": "Bader charges", "method": {"name": "r²SCAN, with Bader's analysis of the density", "program": "our DFT code", "known_error": "In our tests on over 100 crystals, our DFT code's and VASP's mean charges of an element differed by 0.01 e in the median, and by about 0.3 e at most, in perchlorates, where our DFT code's match a calculation with all the electrons."}, "notes": ["Sites are numbered by element in the order of the structure's list, and are given only where an element's atoms differ by 0.05 e or more.", "A Bader charge is not an oxidation state: in a salt it's usually smaller, and in an alloy it also counts how the atoms share the space.", "Our own script averages the atoms' charges, and gives any maximum of the density on a bond between two like atoms of a non-metal or metalloid to those atoms.", "Electrons between the atoms, as in an electride, count as an atom's unless the density has a maximum there.", "The remaining notes are on the crystal's structure and ground state.", "r²SCAN puts the magnetic metals Cr, Fe and Co too low in energy beside many of their compounds, so one that has been made can seem unstable, most of all where that element is among its competing phases."], "caution": "The crystal's structure or ground state is in some doubt; see the notes after the results.", "values": {"mean_charges_e": {"Zr": 0.59, "Ti": 0.92, "Co": -2.15, "Zn": -1.49}, "charges_of_unlike_sites_e": {"Ti1": 0.99, "Ti2": 0.91}, "mean_basin_volumes_Å3": {"Zr": 19.5, "Ti": 12.9, "Co": 20.4, "Zn": 22.0}}, "structure": {"cell": {"a": 10.412, "c": 3.071}, "sites": [["Zr", "4g", 0.1762, 0.6762, 0], ["Ti", "2c", 0, 0.5, 0.5], ["Ti", "8j", 0.0608, 0.2068, 0.5], ["Co", "4g", 0.372, 0.872, 0], ["Zn", "2a", 0, 0, 0]], "relaxed_in": "r²SCAN", "starting_structure": "a calculated one from the Alexandria database"}, "ground_state": {"method": "r²SCAN", "program": "our DFT code", "energy_above_hull_meV_per_atom": 50, "magnetic_order": "ferrimagnetic", "kind_of_order_is_decided_in_this_method": false}, "notes_on_the_results": {"notes": ["The remaining notes are on the crystal's structure and ground state.", "The magnetic order is undecided, since the lowest states are too close to rank with confidence. DFT often gives a metal weak moments that the real one lacks, so this one's may not be real."]}, "run_times": {"this_property": ["Our DFT code, r²SCAN single point with Bader charges (20 atoms, 256 k-points, spin-polarised): 2.1 min on 16 vCPUs (Intel Xeon)."]}}